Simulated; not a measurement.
{"material": "amorphous As₄₀Ge₂₀Se₄₀", "nominal_atomic_percent": {"As": 40.0, "Ge": 20.0, "Se": 40.0}, "how_its_cells_were_made": "A learned potential (a NEP) cooled 6 melts of about 100 atoms (starting temperature 1200 K) at 0.7 K/ps, under 0.3 GPa, and another, PET-MAD, annealed them. VASP, in r²SCAN+rVV10 without spin, then relaxed each glass's atoms and volume at 0 K. The melts were cooled under a load, which was chosen to bring six trial glasses near their measured densities. So fast a quench leaves more disorder than a real glass has, and the composition may really crystallise or unmix.", "cell": "Number 6 of 6. One cell's values scatter about the glass's.", "atoms_in_the_cell": {"As": 40, "Ge": 20, "Se": 40}, "structure": {"method": "A learned potential's quench, last relaxed in r²SCAN+rVV10 by our DFT code.", "cubic_cell_side_angstrom": 14.069, "positions_angstrom": {"As": [[6.03, 2.37, 10.4], [8.76, 1.77, 0.42], [8.83, 6.21, 3.57], [0.59, 8.43, 2.69], [0.38, 3.52, 3.12], [12.26, 4.14, 4.17], [1.78, 2.35, 4.86], [8.39, 13.59, 1.44], [14.06, 9.28, 4.98], [1.06, 2.84, 13.27], [7.18, 12.9, 6.06], [0.36, 12.88, 4.63], [12.7, 11.18, 4.29], [11.78, 11.29, 6.57], [2.13, 13.65, 11.91], [10.87, 0.5, 12.16], [0.68, 10.82, 8.56], [10.56, 10.75, 0.97], [1.16, 0.66, 8.11], [7.54, 6.49, 1.48], [14.0, 2.07, 6.5], [12.93, 11.63, 12.36], [10.8, 12.24, 11.23], [12.75, 0.57, 4.96], [2.59, 4.53, 5.87], [13.47, 5.61, 5.71], [7.99, 13.92, 8.12], [13.05, 13.9, 9.02], [12.3, 5.82, 2.32], [9.3, 12.82, 4.79], [0.31, 12.46, 10.49], [7.19, 8.94, 0.81], [12.63, 1.59, 10.66], [3.53, 3.07, 13.38], [10.82, 7.65, 3.04], [12.45, 7.8, 8.56], [8.24, 8.88, 12.59], [1.29, 5.66, 4.09], [11.01, 13.65, 6.48], [0.38, 0.47, 13.49]], "Ge": [[12.21, 7.62, 5.1], [9.29, 11.16, 12.96], [6.17, 0.84, 5.2], [8.27, 5.13, 10.62], [10.81, 4.51, 0.94], [5.09, 1.75, 1.63], [8.46, 2.17, 7.3], [6.21, 8.32, 9.66], [0.72, 6.06, 11.42], [5.72, 0.59, 8.71], [4.34, 5.45, 11.02], [12.73, 9.29, 11.59], [1.1, 2.39, 10.79], [10.64, 3.11, 9.93], [2.98, 8.82, 3.07], [5.07, 6.76, 4.23], [1.35, 12.58, 6.88], [1.92, 11.71, 1.07], [4.4, 11.23, 8.1], [12.41, 5.91, 11.96]], "Se": [[9.06, 5.62, 13.9], [4.27, 7.12, 2.0], [3.52, 3.5, 1.74], [2.77, 9.79, 9.0], [8.27, 7.27, 9.36], [1.37, 13.98, 1.55], [7.57, 12.76, 13.37], [0.93, 4.57, 9.6], [11.27, 9.51, 9.74], [11.76, 7.82, 13.22], [5.04, 0.06, 3.26], [3.53, 12.02, 6.06], [4.34, 6.9, 9.16], [4.52, 0.77, 13.59], [0.05, 10.25, 1.23], [7.23, 7.71, 4.68], [6.3, 5.29, 12.24], [10.76, 13.1, 1.37], [7.03, 3.05, 1.54], [0.73, 8.39, 10.87], [10.45, 2.42, 2.0], [3.68, 11.02, 2.48], [2.7, 5.95, 12.75], [6.34, 9.89, 7.83], [4.88, 4.54, 5.03], [10.68, 7.72, 6.91], [8.62, 10.22, 2.27], [3.61, 8.3, 5.32], [10.64, 2.97, 7.43], [7.89, 2.47, 5.0], [11.87, 3.84, 12.97], [4.55, 1.52, 6.84], [9.59, 10.62, 5.81], [2.63, 11.51, 12.86], [11.52, 5.81, 9.72], [4.59, 12.89, 9.8], [9.1, 1.3, 10.79], [7.03, 3.75, 8.64], [6.06, 9.49, 11.74], [3.83, 3.31, 9.99]]}}, "density": {"method": "The volume that VASP's r²SCAN+rVV10 gave after the learned potential's quench.", "known_error": "It was about 4% under the measured density in 32 chalcogenide glasses and films.", "g_per_cm3": 4.54}, "thermal_conductivity": {"method": "Calculated by the harmonic theory of Allen and Feldman, in r²SCAN+rVV10 without spin, by our plane-wave PAW DFT code. That relaxed the cell's atoms again at its volume, to 0.003 eV/Å, and found its force constants by perturbation theory, at 300 eV and Γ. They were interpolated to 4×4×4 wavevectors, with the long-ranged forces of the Born charges. A mode's diffusivity sums its couplings to the others by the heat flux, and we gave that sum's delta function a Gaussian's standard deviation of 0.44 meV, which is four spacings of the lower half of the modes. The modes have Bose–Einstein statistics, and the structure is frozen at every temperature. Anharmonicity, the long free paths of sound waves, any electrons' heat and a film's interfaces are left out.", "known_error": "It usually reads low, and it failed its check on changes. For about 35 chalcogenide glasses and films at room temperature, it gave a median of about 0.75 of the measured value, and 0.6 to 1.15 for eight in ten. Most bulk selenides read about 0.7, as did Ge₂Sb₂Te₅, the best-measured film, while one laboratory's films and two Te-rich glasses mostly read high. It followed the changes among bulk Ge–Ga–Se glasses, but among like tellurides it did worse than assuming none. Other temperatures are unchecked, and many such glasses soften or crystallise below 600 K.", "at_300_k_w_per_m_k": 0.168, "along_x_y_and_z_at_300_k_w_per_m_k": [0.172, 0.197, 0.134], "by_temperature_w_per_m_k": {"100 K": 0.15, "150 K": 0.16, "200 K": 0.165, "250 K": 0.167, "300 K": 0.168, "400 K": 0.169, "500 K": 0.17, "600 K": 0.17}}, "dielectric_response": {"method": "Perturbation theory in r²SCAN+rVV10 by our DFT code, on one shifted k-point, with the ions' part from the harmonic modes at Γ. One soft mode can dominate that part in a cell.", "known_error": "These weren't checked against measurements, and defect levels in a quenched cell's gap can inflate them. In 99 chalcogenide cells the electronic constant was a median 6% above that of a method in VASP, and the static one 9%. In this cell, the program warned that the k-points may be too few for this response.", "electronic_dielectric_constant": 9.39, "static_dielectric_constant": 12.5, "mean_born_charges_e": {"As": 0.31, "Ge": 2.26, "Se": -1.44}}, "run_times": ["r²SCAN+rVV10 relaxation, perturbation theory with a field and Allen–Feldman sums in our DFT code (100 atoms): 910 s on 16 vCPUs (AMD EPYC)."]}